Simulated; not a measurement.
{"formula": "Zn2TeSe", "space_group": "Cm", "property": "point defect", "of": {"defect": "Li on Zn's site", "site": ["Zn", "2a", 0.7463, 0, 0.2215]}, "method": {"name": "DD-RSH-CAM supercell at one k-point, with the atoms held where r²SCAN+rVV10 left them after a search in PBEsol, and corrected for its size", "program": "VASP 6.6.1, with our DFT code for the band gap and the permittivities, and pydefect 0.10.1 for the correction", "known_error": "Four deep acceptors' levels were 0.4 to 1.2 eV deeper than measured."}, "notes": ["Only the nearest neighbours are listed, so longer bonds may be left out.", "A shallow level's depth isn't the hybrid's own, since the model takes its mass and permittivity from the study in r²SCAN.", "The remaining notes are on the crystal's structure and ground state.", "The gap in r²SCAN+rVV10 is typically 20 to 30% too narrow, by our tests.", "With spin–orbit coupling a gap in r²SCAN+rVV10 is usually too narrow, so it needn't be nearer the real one than the gap without."], "caution": "Some of these results are doubtful; see the notes after them.", "structure": {"cell": {"a": 13.736, "b": 4.154, "c": 7.17, "beta": 100.22}, "sites": [["Zn", "2a", 0, 0, 0], ["Zn", "2a", 0.2363, 0, 0.7482], ["Zn", "2a", 0.4827, 0, 0.4668], ["Zn", "2a", 0.7463, 0, 0.2215], ["Te", "2a", 0.4301, 0, 0.8009], ["Te", "2a", 0.6761, 0, 0.54], ["Se", "2a", 0.1819, 0, 0.0543], ["Se", "2a", 0.9276, 0, 0.2906]], "relaxed_in": "r²SCAN+rVV10", "starting_structure": "a calculated one from the Alexandria database"}, "values": {"host_band_gap_eV": 2.59, "stable_charges": [0, -1], "transition_levels": [{"charges": "0/-1", "above_valence_band_eV": 0.05, "below_conduction_band_eV": 2.54, "kind": "shallow acceptor"}]}, "ground_state": {"method": "r²SCAN+rVV10", "program": "our DFT code", "energy_above_hull_meV_per_atom": 18, "magnetic_order": "none"}, "notes_on_the_results": {"notes": ["Charges from +1 to −1 were calculated, in a supercell of 48 atoms whose images lie 11.0 Å apart. There, at one mean-value k-point, away from Γ, VASP relaxed ten defect structures with PBEsol, and then, with r²SCAN+rVV10, the best at each charge that the defect held. A relaxation stops, often at its first step in the second functional, once it is predicted to gain under 4 meV more in the first or 8 meV in the second, and that gain is counted. One that runs out of steps may have up to 50 meV left. The size correction (after Kumagai and Oba) uses a static permittivity of 9.9 to 10.1 by axis. Of three sites it is on the one that is lowest at a charge of −1, by 0.13 and 0.23 eV in PBEsol. Its other charges were started only there, and on another site its levels may differ. Of the four sites that Zn has, only three were calculated.", "VASP then ran DD-RSH-CAM on two of the defect's structures and on the perfect cell, with the atoms held. Those are the states that were stable in r²SCAN or might become so, and the hybrid hasn't tested any other charge. The valence-band top is the perfect cell's highest level, moved by r²SCAN's step from its k-point to the true top, and the gap of 2.6 eV is DD-RSH-CAM's by our DFT code. These values leave out spin–orbit coupling, which narrows the ground state's gap by 0.17 eV. DD-RSH-CAM's share of exact exchange falls from 100% at short range to 14% at long range, which is the inverse of the crystal's electronic permittivity, and is half way between at 0.4 Å.", "As the Fermi level rises through the gap, the defect's charge goes from 0 to −1. (0/−1) is shallow: no deeper state of its hole was found, and a hydrogen-like model with a calculated band mass of 0.36 free-electron masses binds it by roughly 0.049 eV. No positive state was found to be stable in the gap.", "Counting from the valence-band top, the study from r²SCAN+rVV10's energies, in HSE06's gap of 2.1 eV, has (0/−1) shallow, about 0.049 eV from the valence-band top by a hydrogen-like model.", "At a charge of −1, it has 3 Se at 2.46 to 2.51 Å and 1 Te at 2.69 Å, where Zn had 3 Se at 2.45 to 2.48 Å and 1 Te at 2.63 Å.", "In DD-RSH-CAM some of the charge is in a band at a charge of 0, so that state is left out.", "These further numbers aren't settled. A state at a charge of 0 isn't counted, since some of the charge is in a band. If it is counted, then by DD-RSH-CAM's own states, at 0 and −1, (0/−1) lies 0.25 eV above the valence-band top. The energy of so spread a hole depends on the cell. At its one k-point, the perfect crystal's highest filled level lies 0.22 eV below the valence-band top, and the hole gains up to 0.24 eV by exchange with itself.", "Another form of this crystal is 4 meV per atom lower, so this one may be unstable to a distortion that this supercell can't hold."]}, "run_times": {"this_property": ["Our DFT code, r²SCAN DFPT permittivity and Born charges with their ground state (8 atoms, 80 k-points, 480-point k-mesh for the density and further k-points of its own for the field's response): 91 s on 16 vCPUs (AMD EPYC).", "Our DFT code, RPA@r²SCAN dielectric matrix at one q-point with its ground state (8 atoms, 4 k-points, 840 empty bands, 150 eV screening cutoff): 21 s on 16 vCPUs (AMD EPYC).", "Our DFT code, DD-RSH-CAM single point (8 atoms, 64 k-points): 2.0 min on 16 vCPUs (AMD EPYC).", "Our DFT code, DD-RSH-CAM's screened stand-in single point with band energies (8 atoms, 64 k-points, bands at 1 k-point): 2.3 min on 16 vCPUs (AMD EPYC).", "Our DFT code, r²SCAN single point, 2 runs (8 atoms): 9 s (60 k-points) and 20 s (192 k-points) on 4 vCPUs (AMD EPYC).", "Our DFT code, r²SCAN single point with band energies, 4 runs (8 atoms): from 11 s (60 k-points, bands at 15 k-points) to 27 s (60 k-points, bands at 108 k-points) on 4 vCPUs (AMD EPYC), summing to 63 s.", "Our DFT code, HSE06 single point with band energies (8 atoms, 64 k-points, bands at 1 k-point): 72 s on 16 vCPUs (AMD EPYC).", "Our DFT code, r²SCAN DFPT Γ-point phonons, permittivity and Born charges with their ground state (8 atoms, 80 k-points, 480-point k-mesh for the density and further k-points of its own for the field's response): 2.2 min on 16 vCPUs (AMD EPYC).", "pydefect, finite-size charge corrections, 10 runs: 2 to 3 s each on 4 vCPUs, summing to 23 s.", "Its runs, timed or not, include those on the perfect crystal, and the semilocal search for the defect's structures."]}}